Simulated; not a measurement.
{"formula": "LaPdGaGe2", "space_group": "I-4m2", "property": "plasma frequency and Fermi velocity", "method": {"name": "r²SCAN", "program": "The DFT code and BoltzTraP2 26.3.1", "known_error": "In our tests on 28 metals, its plasma frequencies missed the measured ones by 13% in the median and were mostly too high, most of all in the magnets Fe and FeSn, at 1.7 and 2.6 times the measured."}, "notes": ["BoltzTraP2 interpolated the bands from 3562 irreducible k-points. The sums over the Fermi surface are at 300 K, without spin–orbit coupling. The plasma frequency is Drude's, unscreened. All electrons are taken to have one mean free path λ, which isn't calculated. Correlations that make electrons heavier are left out."], "values": {"plasma_frequency_eV": 3.12, "rms_fermi_velocity_1e5_m_per_s": 5.63, "resistivity_times_mean_free_path_1e-16_ohm_m2": 30.1, "lowest_plasma_frequency_eV": 3.01, "highest_plasma_frequency_eV": 3.17, "resistivity_times_mean_free_path_along_best_axis_1e-16_ohm_m2": 29.2, "resistivity_times_mean_free_path_along_worst_axis_1e-16_ohm_m2": 31.9}, "structure": {"cell": {"a": 4.398, "c": 10.295}, "sites": [["La", "2a", 0, 0, 0], ["Pd", "2c", 0, 0.5, 0.25], ["Ga", "2d", 0, 0.5, 0.75], ["Ge", "4e", 0, 0, 0.3788]], "relaxed_in": "r²SCAN", "starting_structure": "a calculated one from the Alexandria database"}, "ground_state": {"method": "r²SCAN", "program": "dft", "energy_above_hull_meV_per_atom": 55, "magnetic_order": "none"}, "notes_on_the_results": {"notes": ["The plasma frequency is 3.17 eV in the ab plane and 3.01 along c, with a root mean square of 3.12. On their own k-mesh, these sums have 0.23 states per eV and atom at the Fermi level.", "The resistivity times λ is 29.2 × 10⁻¹⁶ Ω m² in the ab plane and 31.9 along c, with a harmonic mean of 30.1."]}, "run_times": {"this_property": ["r²SCAN single point with band energies, 6 runs (5 atoms, 512 k-points): from 13 s (bands at 89 k-points) to 44 s (bands at 320 k-points) on 4 vCPUs, summing to 2.2 min.", "r²SCAN single point with band energies, 4 runs (5 atoms, 512 k-points): from 9 s (bands at 444 k-points) to 29 s (bands at 1,781 k-points) on 16 vCPUs (AMD EPYC), summing to 74 s.", "BoltzTraP2, band interpolation and Boltzmann transport, 4 runs (5 atoms, 4 bands): from 6 s (89 irreducible k-points) to 14 s (1,224 irreducible k-points) on 4 vCPUs (AMD EPYC), summing to 33 s.", "BoltzTraP2, band interpolation and Boltzmann transport (5 atoms, 4 bands, 3,562 irreducible k-points): 58 s on 32 vCPUs (Intel Xeon).", "Together these used 62 vCPU-minutes."]}}